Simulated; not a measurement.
{"formula": "Nd7O5(SeO3)4Cl3", "space_group": "P-1", "property": "electric field gradients and quadrupole couplings", "method": {"name": "r²SCAN", "program": "our DFT code", "known_error": "In our tests on 74 crystals, 83 quadrupole couplings of various elements lay typically 10% from the measured ones, and within 25% four times in five, though small ones can be far off."}, "notes": ["The gradients are for atoms at rest. Vzz is the tensor's principal value of largest size. A coupling is the size of eQVzz/h, for the isotope's tabulated quadrupole moment Q (Stone, IAEA, INDC(NDS)-0833, 2021). A site's number counts its element's sites in the structure's order.", "Any hyperfine field from the 4f moments of Nd is left out.", "The remaining notes are on the crystal's structure and ground state.", "Nd is calculated as trivalent, with its 4f electrons held in the core, so their moment and levels are left out. Its PAW file is pslibrary's, regenerated with an added f projector that was set by agreement with VASP.", "The gap in r²SCAN is usually too narrow, but the 4f levels that are left out, above all Pr's and Tb's, can really lie inside a wide gap, and make the real one narrower still."], "caution": "Some of these results are doubtful; see the notes after them.", "values": {"sites": {"Nd1": {"Vzz_1e21_V_per_m2": null}, "Nd2": {"Vzz_1e21_V_per_m2": null}, "Nd3": {"Vzz_1e21_V_per_m2": null}, "Nd4": {"Vzz_1e21_V_per_m2": null}, "Nd5": {"Vzz_1e21_V_per_m2": null}, "Nd6": {"Vzz_1e21_V_per_m2": null}, "Nd7": {"Vzz_1e21_V_per_m2": null}, "Se1": {"Vzz_1e21_V_per_m2": -36.5, "asymmetry": 0.1}, "Se2": {"Vzz_1e21_V_per_m2": -37.4, "asymmetry": 0.19}, "Se3": {"Vzz_1e21_V_per_m2": -37.0, "asymmetry": 0.14}, "Se4": {"Vzz_1e21_V_per_m2": -36.9, "asymmetry": 0.16}, "Cl1": {"Vzz_1e21_V_per_m2": 3.41, "asymmetry": 0.79, "Vzz_axis": "at 20° to its shortest bond (to Nd)", "isotope": "35Cl", "quadrupole_coupling_size_MHz": 6.73, "highest_NQR_line_MHz": 3.7}, "Cl2": {"Vzz_1e21_V_per_m2": 3.52, "asymmetry": 0.19, "Vzz_axis": "at 15° to its shortest bond (to Nd)", "isotope": "35Cl", "quadrupole_coupling_size_MHz": 6.96, "highest_NQR_line_MHz": 3.5}, "Cl3": {"Vzz_1e21_V_per_m2": 3.75, "asymmetry": 0.6, "Vzz_axis": "towards a neighbouring Nd", "isotope": "35Cl", "quadrupole_coupling_size_MHz": 7.4, "highest_NQR_line_MHz": 3.92}, "O1": {"Vzz_1e21_V_per_m2": 13.1, "asymmetry": 0.2, "isotope": "17O", "quadrupole_coupling_size_MHz": 8.1, "highest_NQR_line_MHz": 2.41}, "O2": {"Vzz_1e21_V_per_m2": 13.2, "asymmetry": 0.07, "isotope": "17O", "quadrupole_coupling_size_MHz": 8.16, "highest_NQR_line_MHz": 2.44}, "O3": {"Vzz_1e21_V_per_m2": 13.5, "asymmetry": 0.16, "isotope": "17O", "quadrupole_coupling_size_MHz": 8.35, "highest_NQR_line_MHz": 2.49}, "O4": {"Vzz_1e21_V_per_m2": -1.58, "asymmetry": 0.53, "isotope": "17O", "quadrupole_coupling_size_MHz": 0.98, "highest_NQR_line_MHz": 0.28}, "O5": {"Vzz_1e21_V_per_m2": 13.1, "asymmetry": 0.29, "isotope": "17O", "quadrupole_coupling_size_MHz": 8.09, "highest_NQR_line_MHz": 2.39}, "O6": {"Vzz_1e21_V_per_m2": 13.9, "asymmetry": 0.18, "isotope": "17O", "quadrupole_coupling_size_MHz": 8.59, "highest_NQR_line_MHz": 2.56}, "O7": {"Vzz_1e21_V_per_m2": 13.2, "asymmetry": 0.23, "isotope": "17O", "quadrupole_coupling_size_MHz": 8.19, "highest_NQR_line_MHz": 2.43}, "O8": {"Vzz_1e21_V_per_m2": 1.36, "asymmetry": 0.62, "isotope": "17O", "quadrupole_coupling_size_MHz": 0.84, "highest_NQR_line_MHz": 0.237}, "O9": {"Vzz_1e21_V_per_m2": -2.32, "asymmetry": 0.38, "isotope": "17O", "quadrupole_coupling_size_MHz": 1.43, "highest_NQR_line_MHz": 0.419}, "O10": {"Vzz_1e21_V_per_m2": 13.9, "asymmetry": 0.08, "isotope": "17O", "quadrupole_coupling_size_MHz": 8.6, "highest_NQR_line_MHz": 2.58}, "O11": {"Vzz_1e21_V_per_m2": -1.79, "asymmetry": 0.16, "isotope": "17O", "quadrupole_coupling_size_MHz": 1.11, "highest_NQR_line_MHz": 0.33}, "O12": {"Vzz_1e21_V_per_m2": 13.5, "asymmetry": 0.2, "isotope": "17O", "quadrupole_coupling_size_MHz": 8.35, "highest_NQR_line_MHz": 2.49}, "O13": {"Vzz_1e21_V_per_m2": 13.3, "asymmetry": 0.05, "isotope": "17O", "quadrupole_coupling_size_MHz": 8.21, "highest_NQR_line_MHz": 2.46}, "O14": {"Vzz_1e21_V_per_m2": 13.3, "asymmetry": 0.05, "isotope": "17O", "quadrupole_coupling_size_MHz": 8.26, "highest_NQR_line_MHz": 2.48}, "O15": {"Vzz_1e21_V_per_m2": -1.45, "asymmetry": 0.4, "isotope": "17O", "quadrupole_coupling_size_MHz": 0.9, "highest_NQR_line_MHz": 0.262}, "O16": {"Vzz_1e21_V_per_m2": 13.5, "asymmetry": 0.12, "isotope": "17O", "quadrupole_coupling_size_MHz": 8.39, "highest_NQR_line_MHz": 2.51}, "O17": {"Vzz_1e21_V_per_m2": 13.0, "asymmetry": 0.06, "isotope": "17O", "quadrupole_coupling_size_MHz": 8.06, "highest_NQR_line_MHz": 2.42}}}, "structure": {"cell": {"a": 6.989, "b": 9.584, "c": 15.738, "alpha": 87.66, "beta": 81.86, "gamma": 83.81}, "sites": [["Nd", "2i", 0.1095, 0.1596, 0.3095], ["Nd", "2i", 0.1206, 0.9926, 0.8661], ["Nd", "2i", 0.1335, 0.8388, 0.4483], ["Nd", "2i", 0.3382, 0.6387, 0.7545], ["Nd", "2i", 0.3661, 0.9974, 0.6284], ["Nd", "2i", 0.3682, 0.1597, 0.045], ["Nd", "2i", 0.376, 0.8458, 0.1923], ["Se", "2i", 0.1464, 0.7127, 0.9979], ["Se", "2i", 0.14, 0.2832, 0.7331], ["Se", "2i", 0.1949, 0.4423, 0.1641], ["Se", "2i", 0.3768, 0.2897, 0.4604], ["Cl", "2i", 0.2106, 0.6101, 0.5855], ["Cl", "2i", 0.348, 0.4028, 0.8762], ["Cl", "2i", 0.3704, 0.6063, 0.3288], ["O", "2i", 0.0033, 0.3875, 0.2323], ["O", "2i", 0.0307, 0.1445, 0.9972], ["O", "2i", 0.0432, 0.7779, 0.1977], ["O", "2i", 0.0815, 0.9592, 0.5758], ["O", "2i", 0.1123, 0.2221, 0.6375], ["O", "2i", 0.1627, 0.2252, 0.4624], ["O", "2i", 0.1659, 0.3825, 0.069], ["O", "2i", 0.188, 0.0536, 0.1645], ["O", "2i", 0.1989, 0.869, 0.7381], ["O", "2i", 0.2495, 0.745, 0.8949], ["O", "2i", 0.3132, 0.9569, 0.3314], ["O", "2i", 0.3167, 0.781, 0.0458], ["O", "2i", 0.3132, 0.1482, 0.7559], ["O", "2i", 0.3689, 0.3131, 0.1915], ["O", "2i", 0.4188, 0.0331, 0.9161], ["O", "2i", 0.452, 0.2436, 0.3551], ["O", "2i", 0.4878, 0.8485, 0.4926]], "relaxed_in": "r²SCAN", "starting_structure": "a calculated one from the Materials Project"}, "ground_state": {"method": "r²SCAN", "program": "our DFT code", "energy_above_hull_meV_per_atom": 0, "magnetic_order_without_4f_moments": "none"}, "notes_on_the_results": {"notes": ["In 10²¹ V/m², Vzz comes out as −14.7 (asymmetry 0.33) at Nd1, −16.6 (asymmetry 0.41) at Nd2, −11.7 (asymmetry 0.82) at Nd3, +10.9 (asymmetry 0.66) at Nd4, −13.9 (asymmetry 0.66) at Nd5, −20.4 (asymmetry 0.77) at Nd6 and +9.45 (asymmetry 0.66) at Nd7. That isn't given as a value, since the 4f electrons are frozen as a round shell, which leaves out their own gradient.", "By Löwdin's projections, Cl1's p orbital along the axis of Vzz holds 1.81 electrons, and the two across it 1.88 each on average; Cl2's p orbital along the axis of Vzz holds 1.80 electrons, and the two across it 1.89 each on average; Cl3's p orbital along the axis of Vzz holds 1.81 electrons, and the two across it 1.89 each on average. These counts move charge from anions to cations, so they compare only between sites with like neighbours, and to about 0.03 electron. In our tests an imbalance of under 0.2 electron followed the gradient poorly.", "Where the asymmetry is near 1, Vzz's sign and axis say little."]}, "run_times": {"this_property": ["Our DFT code, r²SCAN single point with electric field gradients (62 atoms, 40 k-points): 57 s on 16 vCPUs (AMD EPYC).", "Our DFT code, r²SCAN single point (62 atoms, 40 k-points): 2.0 min on 16 vCPUs (AMD EPYC).", "Together these used 47 vCPU-minutes."]}}